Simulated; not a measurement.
{"formula": "Ag2TeSe3", "space_group": "Cc", "property": "surface energy and work function", "of": {"face": "(1 3 -2)", "terminations": ["Ag2TeSe3, with Ag2TeSe3 at 2.83 Å beneath it as cut", "Ag2TeSe3, with Ag2TeSe3 at 2.83 Å beneath it as cut"]}, "method": {"name": "r²SCAN+rVV10 on a slab", "program": "dft", "known_error": "In our r²SCAN tests, work functions were 0.2 eV too low on average and up to 0.7 (37 faces of 16 crystals), and five elements' mean surface energies within 21% of measurement; compounds' are untested."}, "notes": ["The surface stress is rough: in our test on one face of a metal, it went from 0.8 to 1.9 N/m with the mesh and the thickness.", "The cut breaks 8.3 Ag–Se (2.70 to 2.95 Å) and 4.1 Te–Se (2.66 to 3.06 Å) bonds per nm², for the two new faces together.", "The slab's two sides end in the same planes, but their atoms may lie differently, so its energy and stress are their means, and any pair of numbers has one for each.", "The slab is bare and stoichiometric. A learned potential (PET-OMat) chose its cut and starting positions, from which r²SCAN+rVV10 relaxed it, with its middle held. A reconstruction may have been missed, and no other thickness was tried.", "The values leave out spin–orbit coupling.", "The remaining notes are on the crystal's structure and ground state.", "r²SCAN+rVV10 puts Cu's and Ag's filled d levels too high, so such a compound's gap is typically 0.6 to 1.1 eV too narrow, and can close."], "caution": "The crystal's structure or ground state is in some doubt; see the notes after the results.", "values": {"mean_surface_energy_J_per_m2": 0.47, "work_function_eV": [5.11, 4.94], "mean_tensile_surface_stress_averaged_over_directions_N_per_m": 0.9, "outer_atoms_move_out_from_slab_middle_A": [{"Se": {"least": -0.16, "greatest": 0.11}, "Ag": -0.01, "Te": 0.01}, {"Se": {"least": -0.1, "greatest": 0.08}, "Ag": {"least": -0.16, "greatest": -0.01}, "Te": {"least": 0.11, "greatest": 0.28}}]}, "structure": {"cell": {"a": 6.919, "b": 12.022, "c": 7.983, "beta": 124.62}, "sites": [["Ag", "4a", 0, 0.003, 0], ["Ag", "4a", -0.0092, 0.3349, 0.5084], ["Te", "4a", 0.0079, 0.33, 0.014], ["Se", "4a", 0.4813, 0.3443, 0.2291], ["Se", "4a", 0.4883, -0.0056, 0.2264], ["Se", "4a", 0.4897, 0.3229, 0.7483]], "relaxed_in": "r²SCAN+rVV10", "starting_structure": "a calculated one from the Alexandria database", "slab": {"atoms": 48, "thickness_A": 11.3, "surface_cell": {"a": 8.97, "b": 11.39, "gamma": 108.9}}}, "ground_state": {"method": "r²SCAN+rVV10", "program": "dft", "energy_above_hull_meV_per_atom": 4, "magnetic_order": "none"}, "notes_on_the_results": {"notes": ["The remaining notes are on the crystal's structure and ground state.", "The crystal's relaxation moved far from the starting structure."]}, "run_times": {"this_property": ["The learned potential PET-OMat, first guess at the structure, which DFT may not use (12 atoms): 11 s on 4 vCPUs (AMD EPYC).", "The learned potential PET-OMat, screening and relaxations of candidate slabs, 4 runs (at most 112 atoms): from 78 s (1 face) to 8.1 min (17 faces) on 16 vCPUs (AMD EPYC), summing to 13 min.", "r²SCAN+rVV10 relaxation in a fixed cell, 5 runs (cell with vacuum): from 2.8 min (24 atoms, 36 k-points, 6 steps) to 9.0 min (48 atoms, 15 k-points, 11 steps) on 16 vCPUs (Intel Xeon), summing to 25 min.", "r²SCAN+rVV10 single point, 8 runs: from 28 s (12 atoms, 640 k-points) to 3.6 min (48 atoms, 35 k-points, cell with vacuum) on 16 vCPUs, summing to 15 min.", "Together these used 14 vCPU-hours.", "These runs were for 5 cuts of its faces together."]}}